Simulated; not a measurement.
{"formula": "LaZnGeF", "space_group": "P4/nmm", "property": "band gap", "method": {"name": "HSE06, without phonons or spin–orbit coupling", "program": "dft", "known_error": "In our tests HSE06 closed several narrow gaps, of up to 0.3 eV, and an optical one of 0.75 eV. A zero can also be false where the real crystal has a lower symmetry."}, "notes": ["The calculation keeps the crystal's symmetry, so it could miss a gap that needs orbitals or charges to order, or atoms to pair."], "caution": "The crystal's structure or ground state is in some doubt; see the notes after the results.", "values": {"band_gap_eV": 0.0}, "structure": {"origin_choice": 2, "cell": {"a": 4.084, "c": 8.804}, "sites": [["La", "2c", 0.25, 0.25, 0.3193], ["Zn", "2a", 0.75, 0.25, 0], ["Ge", "2c", 0.25, 0.25, 0.8218], ["F", "2b", 0.75, 0.25, 0.5]], "relaxed_in": "r²SCAN", "starting_structure": "a calculated one from the Alexandria database"}, "ground_state": {"method": "r²SCAN", "program": "dft", "energy_above_hull_meV_per_atom": 0, "band_gap_eV": 0.0, "magnetic_order": "none"}, "notes_on_the_results": {"notes": ["The valence and conduction bands overlap, by at least 0.35 eV.", "The remaining notes are on the crystal's structure and ground state.", "The ground state's bands, in r²SCAN, touch or overlap only slightly, and that functional can close a real gap."]}, "run_times": {"this_property": ["HSE06 single point with band energies (8 atoms, 147 k-points, bands at 8 k-points): 20 s on 16 vCPUs (AMD EPYC)."]}}